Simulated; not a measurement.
{"formula": "Cu5Zn2Ge", "space_group": "I4/mmm", "property": "orbital make-up of the electronic states", "method": {"name": "r²SCAN, with Löwdin's projections of the states", "program": "our DFT code", "known_error": "In our tests on 61 crystals, our DFT code and VASP agreed within 0.05 eV on a centre and 1 point on a share nine times in ten, but another choice of orbitals often changes a share by 10 to 60% of itself, and typically moves a centre by 0.1 eV, or by 0.3 for an early metal's d and 0.7 for a metal's p."}, "notes": ["Our DFT code projects the states on free atoms' orbitals, made orthogonal by Löwdin's method, and our own script averages over energy, so counts and shares are approximate.", "A shell's centre is the mean energy of the middle 80% of its filled states, over all its element's atoms, and its marks are the means around their 10% and 90% points. Its count includes its share of the bonds, so a formally empty shell has one too.", "In our tests against measurement (in arXiv:1505.05245 and arXiv:2007.11150), r²SCAN put the d states of Zn and Cd 1.6 to 3.2 eV too high.", "Energies are from the Fermi level, and states are counted down to −12 eV, or −17 for Zn 3d, Ge 4s and Ge 4p. A shell may have gaps between its marks, so its centre is a mean and needn't be a level. Weight in a distant band can pull a mark far out, and the centre too.", "Densities of states are of both spins, and are converged to about 5%, except beside narrow peaks and in dips. Those at the Fermi level are averaged over about 0.1 eV, so beside a steep edge they take in its tail."], "caution": "Some of these results are doubtful; see the notes after them.", "structure": {"cell": {"a": 3.783, "c": 13.867}, "sites": [["Cu", "2a", 0, 0, 0], ["Cu", "8g", 0, 0.5, 0.1242], ["Zn", "4e", 0, 0, 0.2469], ["Ge", "2b", 0, 0, 0.5]], "relaxed_in": "r²SCAN", "starting_structure": "a calculated one from the Alexandria database"}, "values": {"filled_shells": {"Cu 3d": {"electrons_per_atom": 9.8, "centre_eV": -3.49, "lower_mark_eV": -4.8, "upper_mark_eV": -2.4}, "Zn 3d": {"electrons_per_atom": 10.0, "centre_eV": -7.92, "lower_mark_eV": -8.4, "upper_mark_eV": -7.3}, "Ge 4s": {"electrons_per_atom": 1.6, "centre_eV": -9.16, "lower_mark_eV": -11.6, "upper_mark_eV": -1.9}, "Ge 4p": {"electrons_per_atom": 3.5, "centre_eV": -4.29, "lower_mark_eV": -7.4, "upper_mark_eV": -0.7}}, "states_at_the_fermi_level_per_eV_per_atom": 0.24, "mean_states_per_eV_per_atom_in_ranges_from_the_fermi_level": {"−1.5 to 0 eV": 0.32, "−0.3 to 0 eV": 0.24, "0 to 0.3 eV": 0.24, "0 to 1.5 eV": 0.24}, "shares_at_the_fermi_level_percent": {"Ge 4p": 25, "Cu 3d": 21, "Ge 4s": 3, "Zn 3d": 1, "the rest": 50}, "states_at_the_fermi_level_per_eV_per_atom_of_its_element": {"Cu 3d": 0.083, "Zn 3d": 0.006, "Ge 4s": 0.06, "Ge 4p": 0.48}}, "ground_state": {"method": "r²SCAN", "program": "our DFT code", "energy_above_hull_meV_per_atom": 38, "magnetic_order": "none"}, "notes_on_the_results": {"notes": ["Within 1.5 eV of the Fermi level the density of states, per eV and atom and averaged over about 0.1 eV, is highest (0.48) at the lower end of that range. Within 1.5 eV of the Fermi level it is lowest (0.20) at the upper end of that range.", "The rest of the states lies in shells that aren't named, such as most elements' outer s, or in no orbital, as between the atoms. At the Fermi level it is so large that the named shells are a poor description. Most metals' empty p shells aren't projected on, so their neighbours' counts and shares take in part of that weight."]}, "run_times": {"this_property": ["Our DFT code, r²SCAN single point with density of states (8 atoms, 10×10×10 k-mesh, 18×18×18 k-mesh for the density of states): 23 s on 16 vCPUs (AMD EPYC)."]}}